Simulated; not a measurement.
{"formula": "MnAu3Zn4", "space_group": "C2/m", "property": "electric field gradients and quadrupole couplings", "method": {"name": "r²SCAN", "program": "dft", "known_error": "These runs use the DFT code's usual PAW data, as the ground state did."}, "notes": ["The gradients are for atoms at rest. Vzz is the tensor's principal value of largest size. A coupling is the size of eQVzz/h, for the isotope's tabulated quadrupole moment Q (Stone, IAEA, INDC(NDS)-0833, 2021). A site's number counts its element's sites in the structure's order.", "Spin–orbit coupling is left out, which can move the gradients at and beside Au. In our tests it moved some heavy elements' by next to nothing, and Bi's in Bi₂Se₃ by over half.", "The gradients are those of the magnetic state, whose order, uneven filling of the orbitals or slight distortion can give a site a gradient or an asymmetry that the structure's symmetry forbids. Where it makes a site's atoms differ, the largest is given. An NQR line leaves out the hyperfine field of that order, which would split it.", "The remaining notes are on the crystal's structure and ground state.", "r²SCAN can give a metal moments that are too large, or that the real one lacks, and can choose the wrong order."], "caution": "Some of these results are doubtful; see the notes after them.", "values": {"sites": {"Mn": {"Vzz_1e21_V_per_m2": 1.07, "asymmetry": 0.08, "isotope": "55Mn", "quadrupole_coupling_size_MHz": 8.52, "highest_NQR_line_MHz": 2.55}, "Au1": {"Vzz_1e21_V_per_m2": 4.26, "asymmetry": 0.91, "Vzz_axis": "along a", "isotope": "197Au", "quadrupole_coupling_size_MHz": 56.3, "highest_NQR_line_MHz": 31.8}, "Au2": {"Vzz_1e21_V_per_m2": 9.33, "asymmetry": 0.49, "Vzz_axis": "at 42° to its shortest bond (to Zn)", "isotope": "197Au", "quadrupole_coupling_size_MHz": 123, "highest_NQR_line_MHz": 64.1}, "Zn1": {"Vzz_1e21_V_per_m2": -3.58, "asymmetry": 0.21, "isotope": "67Zn", "quadrupole_coupling_size_MHz": 10.6, "highest_NQR_line_MHz": 3.14}, "Zn2": {"Vzz_1e21_V_per_m2": -3.4, "asymmetry": 0.11, "isotope": "67Zn", "quadrupole_coupling_size_MHz": 10.0, "highest_NQR_line_MHz": 3.01}}}, "structure": {"cell": {"a": 18.041, "b": 2.945, "c": 4.881, "beta": 105.67}, "sites": [["Mn", "2a", 0, 0, 0], ["Au", "2d", 0, 0.5, 0.5], ["Au", "4i", 0.2549, 0, 0.2539], ["Zn", "4i", 0.1237, 0, 0.4518], ["Zn", "4i", 0.3751, 0, 0.0265]], "relaxed_in": "r²SCAN", "starting_structure": "a calculated one from the Alexandria database"}, "ground_state": {"method": "r²SCAN", "program": "dft", "energy_above_hull_meV_per_atom": 76, "magnetic_order": "antiferromagnetic"}, "notes_on_the_results": {"notes": ["At Au1, a coarser mesh of k-points changes the gradient by 9%.", "By Löwdin's projections in the DFT code, Au1's d orbitals hold 9.73 electrons, and dxy + dx²−y² − (dxz + dyz)/2 − dz² is −0.01, with z along the axis of Vzz; Au2's d orbitals hold 9.78 electrons, and dxy + dx²−y² − (dxz + dyz)/2 − dz² is +0.01, with z along the axis of Vzz. These counts move charge from anions to cations, so they compare only between sites with like neighbours, and to about 0.03 electron. A positive imbalance makes Vzz more positive, but uneven p orbitals, which aren't counted, often outweigh it.", "The gradient at Au1 and Au2 is less sure than the known error says. Those of linear gold(I) were 11 to 38% too small, and those of square-planar gold(III) up to 1.9 mm/s off, most of all where the measured one is near zero.", "At Mn, Zn1 and Zn2, a coarser mesh of k-points may change the gradient by up to a quarter, or by 0.04 × 10²¹ V/m² where it is small.", "Where the asymmetry is near 1, Vzz's sign and axis say little."]}, "run_times": {"this_property": ["r²SCAN single point with electric field gradients, 3 runs (16 atoms, 840 k-points, spin-polarised): 2.6 to 11 min each on 16 vCPUs (Intel Xeon), summing to 20 min.", "r²SCAN search for the lowest filling of the orbitals with electric field gradients (16 atoms, 840 k-points, spin-polarised): 4.9 min on 16 vCPUs (Intel Xeon).", "r²SCAN single point with electric field gradients on a coarser k-mesh as a check (16 atoms, 400 k-points, spin-polarised): 3.0 min on 16 vCPUs (Intel Xeon).", "r²SCAN single point (16 atoms, 400 k-points, spin-polarised): 4.4 min on 16 vCPUs (Intel Xeon).", "Together these used 8.5 vCPU-hours."]}}